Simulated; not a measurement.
{"formula": "CdMoTeO6", "space_group": "P-42_1m", "property": "relaxed structure and ground state", "method": {"name": "r²SCAN", "program": "VASP 6.6.1", "in_general": "The crystal is relaxed with density functional theory in VASP, a plane-wave PAW code, using r²SCAN, a meta-GGA functional, with spin. DFT starts from a learned potential's guess (PET-MAD or PET-OMat) where that lies near the starting structure, and from the starting structure too where the guess goes far. A few collinear magnetic orders are tried wherever a moment survives, and the relaxation keeps the starting symmetry unless such an order lowers it. All this is at 0 K, for perfectly ordered crystals, without zero-point energy, spin–orbit coupling, a Hubbard U or long-range dispersion forces. VASP gives the energies, forces and stresses, and our own optimiser moves the atoms and the cell, with the stress corrected for the finite cutoff."}, "structure": {"cell": {"a": 5.284, "c": 9.128}, "sites": [["Cd", "2a", 0, 0, 0], ["Mo", "2c", 0, 0.5, 0.3136], ["Te", "2c", 0, 0.5, 0.7423], ["O", "4e", 0.1817, 0.6817, 0.4277], ["O", "4e", 0.2825, 0.7825, 0.7873], ["O", "4e", 0.3083, 0.8083, 0.1232]], "relaxed_in": "r²SCAN", "starting_structure": "a measured one from the Crystallography Open Database", "before_relaxation": {"space_group": "P-42_1m", "cell": {"a": 5.286, "c": 9.066}, "sites": [["Cd", "2a", 0, 0, 0], ["Mo", "2c", 0, 0.5, 0.314], ["Te", "2c", 0, 0.5, 0.7424], ["O", "4e", 0.1803, 0.6803, 0.4299], ["O", "4e", 0.2821, 0.7821, 0.7872], ["O", "4e", 0.309, 0.809, 0.1231]]}}, "values": {"volume_Å3_per_atom": 14.16, "density_g_per_cm3": 5.63, "formation_energy_eV_per_atom": -1.654, "cohesive_energy_eV_per_atom": 4.52, "band_gap_eV": 3.53, "least_direct_gap_eV": 3.6, "magnetic_order": "none"}, "measured": ["Measured at an unlisted temperature: a = 5.286 Å and c = 9.066 Å (Zhao et al., Journal of Materials Chemistry C, 2013; COD 7233205). The relaxed volume is 0.6% larger. In the measured cell, the relaxed fractional coordinates put every atom within 0.03 Å of its measured place."], "notes_on_the_results": {"notes": ["Relaxed CdMoTeO₆: space group P-42_1m, 18 atoms in the primitive cell, 14.16 Å³ per atom, 5.63 g/cm³", "Neighbours: Cd has 8 O (4 at 2.22 and 4 at 2.71 Å). Mo has 4 O (2 at 1.71 and 2 at 1.87 Å) [MoO₄ tetrahedron, angles 105 to 121°]. Te has 4 O (2 at 1.89 and 2 at 2.15 Å, the nearest two 99° apart). O1 has 1 Mo at 1.71 Å. O2 has 1 Mo at 1.87 Å, 1 Te at 2.15 Å (Mo–O–Te 139°) and 2 Cd at 2.71 Å. O3 has 1 Te at 1.89 Å and 2 Cd at 2.22 Å. The shortest Cd–Cd distance is 3.74 Å and Cd–Mo 3.90 Å.", "The strongest bonds, judged by their lengths, form layers, and the shortest contact between those is O–O at 3.04 Å.", "Formation energy: −1.654 eV per atom, from hcp Cd (space group P6_3/mmc), bcc Mo (space group Im-3m), trigonal Te (space group P3_121) and O₂ molecules.", "Magnetism: no moments survive from a start with parallel spins.", "Band gap (r²SCAN): 3.53 eV, indirect, from a point near k = (0.44, 0.4, 0.5) to a point near k = (0.46, 0, 0.5). The least direct gap is 3.60 eV, at a point near k = (0.46, 0.04, 0.5). Here k is in the reciprocal axes of the conventional cell."]}, "run_times": {"this_calculation": ["VASP, r²SCAN single point (18 atoms, 18 k-points, spin-polarised, light settings): 4.0 min on 4 vCPUs (AMD EPYC).", "The learned potential PET-OMat, finite-difference Hessian to precondition DFT's relaxation, 2 runs (18 atoms): 7 to 12 s each on 4 vCPUs (AMD EPYC).", "VASP, r²SCAN relaxation (18 atoms, 18 k-points, 3 steps): 5.7 min on 4 vCPUs (AMD EPYC).", "VASP, r²SCAN relaxation (18 atoms, 72 k-points, 3 steps): 4.5 min on 16 vCPUs (AMD EPYC).", "VASP, r²SCAN single point with band energies (18 atoms, 36 k-points, bands at 122 k-points): 22 min on 4 vCPUs (AMD EPYC).", "Together these used 3.3 vCPU-hours."]}}